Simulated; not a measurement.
{"film": "hydrogenated amorphous silicon, with 10% H", "gas": "HCl", "method": "Plane-wave PAW DFT in VASP 6.6.1, at Γ, in fixed periodic cells with one neutral molecule or atom of the gas. The learned potential PET-MAD-S 1.6, with D3, proposed the sites and paths, and chose the optimiser's steps. Any structure here was then relaxed on r²SCAN+rVV10's own forces, with a cutoff of 400 eV and VASP's standard PAW datasets for most non-metals. Those settings also gave the vibrations, and leave multiple bonds such as N₂'s about 1% too long. Energies are single points at those structures, with more accurate datasets and a cutoff of 600 eV, in r²SCAN+rVV10, rev-vdW-DF2, PBE0-D3(BJ) and r²SCAN. The last lacks long-range dispersion, and any of them may prefer another site or path than the first's. Spin is assumed to be absent. Energies have no zero-point or thermal term, unless they say so.", "cells": "The film is modelled by 6 periodic cells, with no surface, which were chosen from 20 for a low energy, a wide gap and few dangling bonds. First learned NEP potentials quenched them from the melt at a median of about 20 K/ps and a chosen density, with springs against gas molecules, and the learned PET-MAD-S 1.6 annealed those. r²SCAN, in an earlier build of our DFT code, then aged each by keeping whichever of over 100 local disturbances lowered it, and r²SCAN+rVV10 relaxed it to zero stress. This case tried 5 of them, with their atoms relaxed again in VASP.", "check_against_measurements": "This case has no verdict of its own. r²SCAN+rVV10's medians, with zero-point energy, were compared with measurements by marks that were set beforehand. Plain, melt-quenched amorphous SiO₂ passes, against silica glass. For He, Ne, H₂, O₂, Ar and N₂ the barriers to diffusion are off by 0.11 eV (14%) on average, and the permeabilities, at 200 to 1,000 °C, by a factor of 5. With Kr too, the permeabilities' activation energies are off by 0.16 eV (19%). Ar's barriers are too high, and O₂'s and N₂'s too low. SiO₂ of ordinary density that was built by bond switching is too open: its permeabilities are about 30 times too high, and their activation energies just miss their mark of 25%. A looser set of four barriers to diffusion, whose real films may differ from these cells, is off by 44%, and misses its mark of 35%. He's in amorphous ZrSiO₄ is within 1%, and water's is too low by under 10% in SiO₂ and by about a quarter in porous SiCOH, but H₂'s in hydrogenated carbon is six times too high. Against membranes that probably have pores or defects, with no mark, the activation energies of He and H₂ in SiC:H are six to eight times too high, and in the most methylated SiCOH, He's is about 20% too high and CO₂'s a third of the measured one. So a deposited film may pass a gas far more easily than these cells do.", "known_errors": "These are of the barrier to permeation in r²SCAN+rVV10, with percentages of the values' mean size. A case's cells scatter by 0.42 eV (37%) on average, as a standard deviation, so a median of five is itself rough. In cells of 22 films, nearly all of light elements, eight k-points or single points in a second code (our DFT code) each moved it by under 0.01 eV (under 1%) on average. Relaxing at the final settings moved it by 0.02 eV (1%), mostly through one cell that fell by a fifth. In the learned potential, eight copies of the cell with one molecule lowered it by 0.04 eV (3%) on average, and by up to 0.12 eV, in the 20 that converged. A harder search from another seed gave the same value, to 0.03 eV, in 24 of 28 cells, a lower one in two, a higher one in one, and no path in one. ", "film_alone": {"atoms_in_a_cell": {"H": 12, "Si": 108}, "density_g_per_cm3": 2.16, "median_gap_at_Γ_eV": {"r²SCAN+rVV10": 1.17, "rev-vdW-DF2": 1.01, "PBE0-D3(BJ)": 2.23, "r²SCAN": 1.18}}, "definitions": "A cell's path is the lowest that was found on which the gas can go on without end, in any one direction, through the periodic film. A window is a narrow place between two voids, and a top is a maximum of the energy along a path. The barrier to permeation is the highest top's energy minus the free gas's, and is negative where the whole path lies below that. The barrier to diffusion is that top's energy minus the cell's lowest site's, for a gas that has come to equilibrium among the sites. The gas has to stay whole, with no new covalent bond, though it may bind to a metal's ion, and H₂O, NH₃, HF and H₂ to any cation. Nothing here includes pinholes, cracks, grain boundaries, pores wider than a cell or transport after a reaction, any of which can carry far more in a real film. The potential searched the windows, dropping any hop in which the gas reacts, and it alone shows that a path joins up. DFT converged those of its tops that could be the highest, and their rivals, and then relaxed to both sides of the highest. A ring is a loop of the film's bonds at that top. The gas is followed in straight lines from the top to the minima on both sides, and may cross the smallest ring well before or after the top, which counts only if that ring is still whole. A larger ring is also named if one was found around the gas at the top. A top's lowest vibration is taken for the one along the path, and is left out. The gas's vibrations are harmonic, with the film held. One whose force constant is negative or under 0.05 eV/Å² is listed as soft, and is raised to that wherever it's used. The film's strain energy is that of its atoms as they stand, with the gas taken away, minus the relaxed film's. Two of the film's atoms count as bonded up to 0.33 Å beyond their covalent radii's sum, but not a metal to a metal, Si or Ge, nor two cations that only share an edge. A bond is listed as broken or made only if their distance also changes by more than 0.5 Å.", "cells_with_a_value": 2, "doubts": ["Some of these results are doubtful; see the notes after them."], "median_barrier_to_permeation_eV": {"r²SCAN+rVV10": 2.39, "rev-vdW-DF2": 2.22, "PBE0-D3(BJ)": 2.13, "r²SCAN": 2.67}, "methods_with_dispersion_agree_on_that": {"on_the_sign": true, "spread_eV": 0.26, "as_a_percent_of_r²SCAN+rVV10's": 11}, "median_barrier_to_diffusion_eV": {"r²SCAN+rVV10": 2.21, "rev-vdW-DF2": 2.11, "PBE0-D3(BJ)": 2.07, "r²SCAN": 2.2}, "r²SCAN+rVV10's_medians_with_the_gas's_zero-point_energy_eV": {"permeation": 2.45, "diffusion": 2.25}, "rough_permeability": {"about": "By transition-state theory at each cell's highest top alone: (kT/h) × (q_top/q_gas) × exp(−E/kT) × L²/(3V) ÷ RT. E is the barrier to permeation with no zero-point energy, L the path's repeat and V the cell's volume. q_top is the partition function of the gas's vibrations there, less the lowest, and q_gas the free ideal gas's in a unit volume, both from the bottoms of their wells. Every method takes r²SCAN+rVV10's vibrations. For a dilute gas, the flux through a film is this times the difference in pressure, divided by the thickness. It leaves out other paths and tops, tunnelling, the film's own motion and any change in the film on heating. It's therefore uncertain by a power of ten at best, and by many where the barrier is high, the film is cold or the cells differ.", "median_log10_of_mol_per_m_s_Pa": {"25 °C": {"r²SCAN+rVV10": -56.7, "rev-vdW-DF2": -53.9, "PBE0-D3(BJ)": -52.3, "r²SCAN": -61.4}, "200 °C": {"r²SCAN+rVV10": -41.5, "rev-vdW-DF2": -39.7, "PBE0-D3(BJ)": -38.7, "r²SCAN": -44.5}, "400 °C": {"r²SCAN+rVV10": -33.8, "rev-vdW-DF2": -32.5, "PBE0-D3(BJ)": -31.8, "r²SCAN": -35.9}}, "r²SCAN+rVV10's_in_each_cell": {"25 °C": [-65.3, -48.1], "200 °C": [-46.9, -36.1], "400 °C": [-37.6, -30.0]}}, "by_cell": {"cell 2": {"search": "The potential tried 73 windows and relaxed 73 hops among 65 sites, in 46,317 force calls. The path repeats after 13.0 Å. DFT was run at 1 of its 6 tops, and at 4 of rival paths.", "highest_top": {"energy_above_the_free_gas_eV": {"r²SCAN+rVV10": 2.9, "rev-vdW-DF2": 2.69, "PBE0-D3(BJ)": 2.59, "r²SCAN": 3.18}, "r²SCAN+rVV10": {"it_is": "a converged saddle", "zero-point_energy_above_the_free_gas's_eV": 0.06, "gas's_wavenumbers_per_cm": [160, 280, 390, 550, 2470], "gas's_bonds_Å": [1.311], "nearest_contacts_Å": "H···H 1.99, H···Si 2.51, Cl···Si 2.59, Cl···Si 2.63, H···Si 2.67, H···H 2.78", "gas's_Bader_charge": -0.12, "from_its_centre_to_the_untouched_film's_nearest_atom_Å": 1.25, "film's_largest_move_Å": "H 1.11", "film's_strain_energy_eV": 1.19, "film's_bonds_changed": "none", "gas's_atoms_from_its_centre_Å": "Cl -0.03 0.01 -0.01; H 1.15 -0.20 0.52", "film's_atoms_within_4_Å_of_that_centre": "H 0.98 -2.13 0.01; Si -0.16 2.55 0.46; Si -0.40 -2.57 0.36; H 1.83 -0.45 -2.16; Si 2.12 1.98 -0.25; Si -1.72 2.21 -1.22; Si -1.98 -2.04 -1.35; Si -3.05 0.14 -1.04; Si -1.13 -1.82 2.52; Si 2.10 0.99 -2.39; Si -1.92 2.19 2.11; H -1.14 2.22 -2.60; H 1.02 1.52 -3.27; H 1.73 -2.78 -1.95; Si 3.70 0.55 0.76; Si -2.72 0.00 2.78; H -1.13 0.62 -3.70"}}, "barrier_to_diffusion_eV": {"r²SCAN+rVV10": 2.57, "rev-vdW-DF2": 2.46, "PBE0-D3(BJ)": 2.41, "r²SCAN": 2.55}, "the_step_across_that_top_in_r²SCAN+rVV10": {"gas's_move_Å": 6.2, "film's_largest_move_Å": 0.9, "smallest_ring_found_that_the_gas_passes_through": "Si₉", "larger_ring_found_around_the_gas_at_the_top": "Si₁₁", "top_above_the_minima_on_its_two_sides,_at_the_relaxations'_settings_eV": [1.1, 2.49]}}, "cell 4": {"search": "The potential tried 71 windows and relaxed 21 hops among 38 sites, in 14,088 force calls. The path repeats after 13.6 Å. DFT was run at 1 of its 6 tops, and at 2 of rival paths.", "highest_top": {"energy_above_the_free_gas_eV": {"r²SCAN+rVV10": 1.88, "rev-vdW-DF2": 1.76, "PBE0-D3(BJ)": 1.67, "r²SCAN": 2.16}, "r²SCAN+rVV10": {"it_is": "a converged saddle", "zero-point_energy_above_the_free_gas's_eV": 0.05, "gas's_wavenumbers_per_cm": [180, 240, 410, 660, 2350], "gas's_bonds_Å": [1.318], "nearest_contacts_Å": "H···H 1.34, H···H 2.12, Cl···H 2.16, H···Si 2.31, H···Si 2.62, Cl···H 2.65", "gas's_Bader_charge": -0.1, "from_its_centre_to_the_untouched_film's_nearest_atom_Å": 1.29, "film's_largest_move_Å": "H 0.94", "film's_strain_energy_eV": 1.17, "film's_bonds_changed": "none", "gas's_atoms_from_its_centre_Å": "Cl -0.01 -0.03 0.02; H 0.52 0.93 -0.72", "film's_atoms_within_4_Å_of_that_centre": "H -1.29 -1.37 1.13; H 1.44 -0.79 -1.54; H 0.40 2.11 -1.35; H 0.75 -2.54 -0.30; Si -1.19 -0.79 2.49; Si -0.18 3.10 -0.36; Si 0.64 2.64 1.85; Si 1.71 -0.10 -2.81; Si -1.30 1.57 2.71; H -2.57 0.46 -2.24; Si 0.21 -3.77 -0.94; Si 2.82 1.45 2.34"}}, "barrier_to_diffusion_eV": {"r²SCAN+rVV10": 1.85, "rev-vdW-DF2": 1.76, "PBE0-D3(BJ)": 1.74, "r²SCAN": 1.84}, "the_step_across_that_top_in_r²SCAN+rVV10": {"gas's_move_Å": 5.7, "film's_largest_move_Å": 0.4, "smallest_ring_found_that_the_gas_passes_through": "Si₁₃", "larger_ring_found_around_the_gas_at_the_top": "Si₁₆", "top_above_the_minima_on_its_two_sides,_at_the_relaxations'_settings_eV": [1.84, 1.59]}}}, "notes_on_the_results": {"doubts": ["The gas broke up or bonded to the film in 301 of the learned potential's 904 relaxations to a site, and in r²SCAN+rVV10's runs at 1 of 20 sites and tops. Those runs are left out. Many starts force it into tight places, so that share isn't a likelihood. Such a reaction could hold it more tightly, or carry it through in another form. A path also has to go round any hop in which it reacts, which can make the barrier far higher.", "There is no value in cells 1, 3 and 5. The learned potential found no endless path on which the gas that it was shown stays whole, so DFT had none to try.", "A cell with no path may be one of the higher ones, which would leave the medians too low."]}, "run_times": ["r²SCAN+rVV10 relaxation and vibrations of the free gas, in VASP (2 atoms): 303 s on 16 vCPUs (Intel Xeon).", "single points in r²SCAN+rVV10, then rev-vdW-DF2, then r²SCAN, then PBE0-D3(BJ), in VASP, 13 runs (2 to 122 atoms): 176 to 3,715 s each on 16 vCPUs (AMD EPYC, Intel Xeon).", "r²SCAN+rVV10 relaxation of the film alone, in VASP, 7 runs (120 atoms): 241 to 601 s each on 16 vCPUs (AMD EPYC, Intel Xeon).", "the search for sites and paths with the learned potential PET-MAD-S 1.6, 5 runs (122 atoms): 1,035 to 9,180 s each on 16 vCPUs (AMD EPYC, Intel Xeon).", "r²SCAN+rVV10 relaxation of the gas at a site, in VASP, 12 runs (122 atoms): 168 to 707 s each on 16 vCPUs (AMD EPYC, Intel Xeon).", "single points in r²SCAN+rVV10, in VASP, 7 runs (120 atoms): 368 to 669 s each on 16 vCPUs (AMD EPYC, Intel Xeon).", "r²SCAN+rVV10 vibrations of the gas in the held film, in VASP, 7 runs (122 atoms): 979 to 1,548 s each on 16 vCPUs (AMD EPYC, Intel Xeon).", "r²SCAN+rVV10 search for the saddle at a top, in VASP, 8 runs (122 atoms): 601 to 3,648 s each on 16 vCPUs (AMD EPYC, Intel Xeon).", "r²SCAN+rVV10 relaxations from both sides of the highest top, in VASP, 2 runs (122 atoms): 2,085 to 2,718 s each on 16 vCPUs (Intel Xeon)."]}